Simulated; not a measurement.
{"formula": "Ge3SiO8", "space_group": "P3_221", "property": "refractive index and optical absorption", "method": {"name": "r²SCAN by independent particles, moved to HSE06's gap, without excitons, local fields, phonons or spin–orbit coupling", "program": "dft", "known_error": "In our tests on 54 crystals with direct gaps over 1.2 eV, it missed the refractive index measured below the gap by 3% on average, while Abbe numbers were about a quarter too high, and absorption near the edge was often only half the measured."}, "notes": ["The remaining notes are on the crystal's structure and ground state.", "The gap in r²SCAN is typically 20 to 30% too narrow, by our tests."], "values": {"refractive_index_at_long_wavelengths": 1.64, "electronic_permittivity": 2.68, "refractive_index_at_589_nm": 1.65, "refractive_index_at_589_nm_by_polarisation": {"across c": 1.65, "along c": 1.66}, "birefringence_at_long_wavelengths": 0.013, "birefringence_at_589_nm": 0.014, "abbe_number": 60, "onset_of_direct_absorption_at_1_per_μm_eV": 6.22, "onset_above_band_gap_eV": 0.37, "onset_of_direct_absorption_at_10_per_μm_eV": 6.75, "direct_absorption_at_589_nm_per_μm": 0, "efficiency_of_an_ideal_solar_cell_0.5_μm_thick_by_direct_absorption_percent": 0.0}, "structure": {"cell": {"a": 9.944, "c": 5.6}, "sites": [["Ge", "3a", 0.2703, 0, "2/3"], ["Ge", "6c", 0.2274, 0.73, 0.0142], ["Si", "3a", 0.7774, 0, "2/3"], ["O", "6c", 0.0523, 0.7101, 0.109], ["O", "6c", 0.0579, 0.1987, 0.0944], ["O", "6c", 0.1476, 0.4494, 0.4339], ["O", "6c", 0.1943, 0.5485, 0.9233]], "relaxed_in": "r²SCAN", "starting_structure": "an ordered model of a disordered alloy, made by putting other elements into a structure from the Materials Project or the Crystallography Open Database and relaxing it with the learned potential PET-OMat"}, "ground_state": {"method": "r²SCAN", "program": "dft", "energy_above_hull_meV_per_atom": 51, "magnetic_order": "none"}, "notes_on_the_results": {"notes": ["Every transition is moved up by 1.24 eV, which makes the least direct gap 5.88 eV, as in HSE06. The band gap in HSE06 is 5.85 eV, and without phonons nothing is absorbed between the two.", "The transition across r²SCAN's least direct gap, at Γ, is weak: its Kane energy 2|p|²/m is 0.07 eV, as a mean over polarisations (0.00 across c and 0.20 along c). That is summed over the 3 transitions within about 0.03 eV of the lowest. The first transition at that point whose mean Kane energy is 1 eV or more lies 0.47 eV higher.", "Direct absorption that is under 1 per μm, but can still matter in a thick piece, begins at the least direct gap of 5.88 eV.", "Some polarisation reaches 1 per μm at 6.16 eV, and at 6.31 eV all of them do, a spread of 0.16 eV. By axis, it is first reached at 6.31 eV across c and 6.16 eV along c.", "Up to 13 eV, the mean ε₂, smoothed, has peaks of 1.8 at 8.5 eV and 1.8 at 9.1 eV.", "The onsets share the error of HSE06's gap. In our tests on crystals other than halides to which it gave 4 to 6 eV, HSE06 missed 14 measured band gaps by 0.4 eV on average, nearly always too narrow, and 28 edges of absorption by as much, either way."]}, "run_times": {"this_property": ["HSE06 single point with band energies (36 atoms, 16 k-points, bands at 2 k-points): 77 s on 16 vCPUs (AMD EPYC).", "r²SCAN single point with independent-particle optics, 2 runs (36 atoms, 36 k-points): 48 s (1 k-point for the optics, 67 empty bands) and 13 min (104 empty bands) on 4 vCPUs (AMD EPYC).", "Together these used 75 vCPU-minutes."]}}